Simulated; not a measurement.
{"property": "migration barrier of a dopant or an impurity", "host": "TiN", "host_structure": "rock-salt", "guest": "Ni", "defect": "Ni on a site of Ti, paired with a vacancy of Ti", "definition": "The highest point of the lowest path that was found on which the guest can travel without end in at least one direction, counted from the defect's lowest form (a form is a relaxed local minimum). As for diffusion in equilibrium, the path needn't pass through that form, though a guest that starts there has to get out of it first. Only paths on which the vacancy stays within 4.3 Å of the guest's site count, so the path has any way that the vacancy needs round the guest as well as their exchange. At most one host atom may be on a site of another element, and it has to stay near the guest. It leaves out the energy to form the vacancy.", "method": "Plane-wave PAW DFT in our DFT code, on the host's r²SCAN lattice, with the supercell fixed and all atoms free. Forms were relaxed from many starts and joined by climbing-image elastic bands, in r²SCAN at 420 eV, in 128 sites with 2×2×2 k-points. In all it took 19 relaxations and 24 bands in r²SCAN. r²SCAN's barrier is from single points on the deciding structures, at 520 eV with 4×4×4 k-points. It has no spin polarisation. There is no zero-point, thermal, spin–orbit or added dispersion term.", "known_errors": "r²SCAN missed 10 measured activation energies of solutes in Cu and Al by 0.23 eV on average (at worst 0.56 too low). No other host was checked. The search can miss a lower form or path. A second one, with other random starts and twice the effort, moved 3 of 97 barriers by over 0.1 eV. VASP, on the same structures, came within 0.02 eV of 18 r²SCAN barriers of closed-shell defects in hosts with a gap, on average, and 0.11 at worst.", "migration_barrier_eV": {"r2SCAN": 2.59}, "r2SCAN_barrier_is_for_travel": "in all three dimensions", "directions": {"about": "These are r²SCAN's as relaxed, and those by extent count from form A. Directions and planes are in the conventional cell, and stand for their equivalents, which together may span more dimensions than one path does. All but the lowest had a lighter search, and so are upper bounds.", "r2SCAN_barriers_by_extent_of_travel_eV": {"in all three dimensions": 2.54}}, "path": {"about": "Structures and energies here are r²SCAN's as relaxed, before the final single points, and energies count from form A. A letter stands for all of a form's copies by symmetry, and a hop may be taken either way. Up to five of the lowest forms are listed, with those on the path. Other atoms than those named may lie well off their sites.", "forms": {"A": {"r2SCAN_energy_eV": 0.0, "is": "Ni 0.5 Å from a site of Ti, with a site of Ti empty 4.2 Å from its own. Nearest to the guest are 3 N at 1.94 to 1.95 Å."}, "B": {"r2SCAN_energy_eV": -0.03, "is": "Ni 0.8 Å from a site of Ti, with a site of Ti empty 3.0 Å from its own. Nearest to the guest are 2 N at 1.84 Å and 1 N at 2.12 Å."}, "C": {"r2SCAN_energy_eV": 2.42, "is": "Ni 0.7 Å from a site of Ti, with a site of Ti empty 3.0 Å from its own. Nearest to the guest are 3 N at 1.88 to 1.94 Å."}, "D": {"r2SCAN_energy_eV": 4.18, "is": "Ni 0.6 Å from a site of Ti, with a site of Ti empty 3.0 Å from its own. Nearest to the guest are 3 N at 1.81 to 2.02 Å."}, "E": {"r2SCAN_energy_eV": 5.17, "is": "Ni 0.4 Å from a site of Ti, with a site of Ti empty 3.0 Å from its own. Nearest to the guest are 2 N at 1.90 to 1.94 Å and 1 N at 2.28 Å."}}, "hops": [{"hop": 1, "between": ["B", "C"], "largest_moves": "Ti by 1.6 Å and Ni by 1.4 Å", "r2SCAN_energies_along_it_eV": [-0.03, 0.02, 0.24, 0.41, 1.0, 2.15, 2.54, 2.42], "is_the_highest": true}, {"hop": 2, "between": ["B", "B"], "largest_moves": "Ni by 1.5 Å", "r2SCAN_energies_along_it_eV": [-0.03, 0.14, 0.33, 0.12, -0.01]}], "a_sequence_of_hops_that_repeats": [1, 1, 2], "at_the_highest_saddle": "Nearest to the guest are 2 N at 1.89 to 1.90 Å and 2 N at 2.10 to 2.28 Å."}, "r2SCAN_as_relaxed_by_sites_in_the_supercell_eV": {"128": 2.57}, "structures": {"about": "The cells are the host's r²SCAN ones. The atoms are those within 4.5 Å of the guest, in Å from it, as r²SCAN relaxed them. The saddle needn't lie beside the lowest form.", "space_group": "Fm-3m (225)", "conventional_cell_ang": [[4.233, 0.0, 0.0], [0.0, 4.233, 0.0], [0.0, 0.0, 4.233]], "supercell_ang": [[0.0, 8.465, 8.465], [8.465, 0.0, 8.465], [8.465, 8.465, 0.0]], "lowest_form": ["Ni 0.00 0.00 0.00", "N -0.34 -1.89 -0.28", "N 1.89 0.35 -0.28", "N -0.32 0.33 1.90", "N -0.34 0.35 -2.45", "Ti 1.80 -1.79 -0.28", "N -2.52 0.34 -0.28", "N -0.33 2.53 -0.28", "Ti -0.32 -1.71 1.90", "Ti 1.72 0.33 1.90", "Ti -0.33 -1.73 -2.35", "Ti 1.74 0.34 -2.35", "Ti -2.42 -1.74 -0.28", "Ti 1.75 2.43 -0.28", "Ti -2.34 0.33 1.87", "Ti -0.32 2.35 1.86", "N 1.80 -1.79 1.85", "Ti -2.39 0.33 -2.35", "Ti -0.33 2.40 -2.35", "Ti -2.40 2.41 -0.28", "N 1.79 -1.78 -2.38", "N -2.43 -1.78 1.85", "N 1.79 2.44 1.85", "N -2.44 -1.78 -2.38", "N 1.79 2.45 -2.38", "N -2.43 2.44 1.85", "Ti -0.32 -3.94 -0.25", "Ti 3.95 0.33 -0.25", "N -2.44 2.45 -2.38", "N 1.80 -3.90 -0.27", "N 3.91 -1.78 -0.27", "N -0.32 -3.90 1.85", "N 3.91 0.33 1.85", "N -0.32 -1.86 3.96", "N 1.88 0.33 3.96"], "highest_saddle": ["Ni 0.00 0.00 0.00", "N -1.84 0.12 0.42", "N 0.45 0.12 -1.85", "N 0.43 -2.02 0.40", "N 0.47 2.16 0.53", "Ti -1.74 0.13 -1.76", "N 0.37 0.17 2.59", "Ti -1.69 -1.97 0.39", "Ti 1.92 0.79 1.61", "Ti 0.42 -1.97 -1.71", "N 2.73 -0.05 0.19", "Ti 0.48 2.19 -1.61", "Ti -1.69 2.20 0.41", "Ti -1.72 0.11 2.51", "Ti 2.54 0.16 -1.76", "N -1.72 -1.99 -1.73", "Ti 0.46 -1.96 2.47", "Ti 2.53 -2.03 0.40", "N -1.68 2.23 -1.71", "Ti 0.28 2.39 2.59", "N -1.69 -1.98 2.50", "N 2.53 -2.00 -1.74", "N -1.75 2.25 2.52", "N 2.53 2.23 -1.79", "Ti -3.87 0.13 0.39", "Ti 0.42 0.13 -3.89", "N 2.53 -2.01 2.49", "Ti 0.42 -4.14 0.39", "N -3.83 0.12 -1.74", "N -1.72 0.13 -3.85", "N 2.51 2.33 2.60", "N -3.82 -2.00 0.39", "N 0.41 -1.98 -3.84", "Ti 0.48 4.32 0.40", "N -3.82 2.24 0.39", "N 0.41 2.24 -3.83", "N 0.41 -4.09 -1.72", "N -1.71 -4.10 0.39"]}, "warnings_in_any_run_including_those_set_aside": {"cutoff_below_recommended": "The cutoff of 420 eV is below the recommended 500 eV.", "neb_end_point": "The last end point is at least 2.365 eV higher than another geometry on the same side of the energy maximum, so the barrier from this end point is underestimated."}, "run_times": ["a stretch of the search, which is many r²SCAN relaxations and elastic bands, in our DFT code, 5 runs (127 atoms): 627 to 6,382 s each on 16 vCPUs (AMD EPYC).", "r²SCAN single point, at the higher cutoff and on the finer mesh, in our DFT code, 3 runs (127 atoms): 366 to 438 s each on 16 vCPUs (AMD EPYC)."]}